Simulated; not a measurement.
{"formula": "Ba2CdReO6", "space_group": "Fm-3m", "property": "refractive index and optical absorption", "method": {"name": "r²SCAN by independent particles, moved to HSE06's gap, without excitons, local fields, phonons or spin–orbit coupling", "program": "dft", "known_error": "We have no test on magnets, and in our tests on 54 other crystals with direct gaps over 1.2 eV, it missed the refractive index measured below the gap by 3% on average."}, "notes": ["Spin–orbit coupling, which is left out, may change the gap and this spectrum.", "The onsets share the error of HSE06's gap. In our one test on a magnet of a 4d or 5d metal HSE06's gap was about 2 eV wider than the measured one, and in 44 magnetic insulators of 3d metals it missed by 0.7 eV on average.", "Coordinates of k are in the reciprocal axes of the conventional cell.", "The remaining notes are on the crystal's structure and ground state.", "The ground state's two gaps alone don't show whether spin–orbit coupling has inverted the bands.", "The magnetic orders were compared without spin–orbit coupling, which is strong on Re, and can change which is lowest.", "r²SCAN can choose the wrong magnetic order, or give one to a crystal that really has none."], "caution": "Some of these results are doubtful; see the notes after them.", "structure": {"cell": {"a": 8.34}, "sites": [["Ba", "8c", 0.25, 0.25, 0.25], ["Cd", "4a", 0, 0, 0], ["Re", "4b", 0.5, 0.5, 0.5], ["O", "24e", 0.2703, 0, 0]], "relaxed_in": "r²SCAN", "starting_structure": "a calculated one from the Materials Project"}, "values": {"refractive_index_at_long_wavelengths": 2.87, "electronic_permittivity": 8.28, "refractive_index_at_589_nm": 0.59, "abbe_number": null, "onset_of_direct_absorption_at_1_per_μm_eV": 1.41, "onset_above_band_gap_eV": 0.03, "onset_of_direct_absorption_at_10_per_μm_eV": 1.42, "direct_absorption_at_589_nm_per_μm": null, "efficiency_of_an_ideal_solar_cell_0.5_μm_thick_by_direct_absorption_percent": 19.4}, "ground_state": {"method": "r²SCAN", "program": "dft", "energy_above_hull_meV_per_atom": 0, "magnetic_order": "ferromagnetic"}, "notes_on_the_results": {"notes": ["Every transition is moved up by 1.20 eV, which makes the least direct gap 1.41 eV, as in HSE06. The band gap in HSE06 is 1.38 eV, and without phonons nothing is absorbed between the two.", "The transition across r²SCAN's least direct gap, at a point near k = (0.56, 0.33, 0.33), is weak: its Kane energy 2|p|²/m is 0.06 eV, as a mean over polarisations. No transition at that point up to 3.0 eV higher has a mean Kane energy of 1 eV. But absorption is strong just above that gap, so the transition across the least direct gap doesn't describe the edge.", "Up to 8 eV, the mean ε₂, smoothed, has peaks of 27 at 1.5 eV and 6.7 at 5.4 eV.", "Light of 589 nm lies above the direct gap, so the index there is the real part of a complex one, which we haven't tested and which can change fast with the wavelength. The mean index rises by 1.4462 from 656 to 486 nm, for an Abbe number of -0.3, which doesn't count, since the crystal absorbs at or near those wavelengths.", "The mean indices, the absorption, its onsets and the efficiency are from n and k averaged over the three principal polarisations, whose permittivities are the eigenvalues of the complex tensor. The electronic permittivity is the mean of those eigenvalues in the static limit, and so needn't be the mean index squared. At 589 nm the three polarisations have indices of 0.01, 0.88 and 0.88, and coefficients 4πk/λ of 23, 0.25 and 0.25 per μm. Where the polarisations differ much, a real film or powder can be far from their mean, depending on its grains' size and orientation. For the first polarisation, ε₁ is negative, and a flat face would reflect 98% of the light, so the coefficient says how fast light dies away inside the crystal, and not how much of a beam is absorbed. No mean absorption is given at that wavelength, since at least one polarisation both absorbs and has a negative ε₁, with a reflectance of over 90%, so its coefficient is no fair measure of its absorption. Strong transitions at lower photon energies push at least one polarisation's ε₁ near or below zero there. Local fields and those transitions' lifetimes would move and weaken that resonance, so the values at this wavelength are only rough.", "Sunlight (AM1.5G) offers 33.6 mA/cm² above the band gap of 1.38 eV, of which a film 500 nm thick on a mirror, with no reflection at its front, absorbs 19.7. With only the radiative loss of a perfect absorber with that gap, a film's efficiency would be 19.4%. That is as uncertain as the absorption near the edge.", "At photon energies where a polarisation has a negative ε₁ and an ε₂ under 0.05, it reflects light and hardly absorbs it, so its k counts as zero in the absorption, the onsets and the efficiency. That holds for a uniform film, and for these smeared lines, which have no far tails. Lines with tails could absorb much of that light, and so could a film of very fine grains, unless all three ε₁ are negative. Counting that k would raise the efficiency from 19.4 to 21.8%.", "The shift exceeds the gap that it corrects, so the strength of the absorption near the edge is uncertain. Where that absorption is strong, the index is uncertain too, even at long wavelengths. In a magnet one shift for all transitions is crude, and those within an ion's own shell, which colour many such crystals, are missing. Its magnetic order, with its orbitals, has less symmetry than the given structure, and so adds to any difference between polarisations. Domains, or warmth, would average that part out. If p, d or f levels of Re form a band edge, spin–orbit coupling mixes them, which can brighten a weak or forbidden transition, though not one that parity forbids.", "The order of its orbitals, or a slight distortion, splits polarisations that the given structure makes alike, so the spread of the onsets is unsure, and the birefringence may owe something to that order.", "HSE06 can hold up moments and open a false gap in a compound of a 4d or 5d metal that is really a metal, as many ruthenates and molybdates are.", "The remaining notes are on the crystal's structure and ground state.", "A distortion to a lower symmetry strains the crystal by up to 0.4% and shifts atoms by up to 0.02 Å, which is averaged out in the structure that is given.", "Without a U, the gap in r²SCAN of a compound with moments on an open d shell can be several times too narrow."]}, "run_times": {"this_property": ["HSE06 single point with band energies (10 atoms, 4×4×4 k-mesh, bands at 4 k-points, spin-polarised): 29 s on 16 vCPUs (AMD EPYC).", "r²SCAN single point with independent-particle optics, 2 runs (10 atoms, 7×7×7 k-mesh, spin-polarised): 21 s (1 k-point for the optics, 28 empty bands) and 7.3 min (47 empty bands) on 4 vCPUs (AMD EPYC).", "Together these used 38 vCPU-minutes."]}}